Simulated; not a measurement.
{"conductor": "Rh (fcc)", "boundary": "Σ9 (221)[1-10] symmetric tilt boundary", "disorientation_deg": 38.9, "guest": "Si", "series": ["The resistance that guests add to the Σ9 (221)[1-10] symmetric tilt boundary of Rh (fcc)", "The resistance that Si adds to conductors' grain boundaries"], "method": "Landauer transmission at zero bias between two semi-infinite perfect crystals, from plane-wave PAW DFT in our DFT code, in r²SCAN, PBEsol and LAK (the meta-GGA of Lebeda, Aschebrock and Kümmel), all on one structure. The junction's potential comes from a slab of 78 atoms, with about 15 Å or more of each crystal, k-points that span 38 Å or more, a Gaussian smearing of 0.1 eV and no search for lower electronic states. Each crystal's potential comes from a bulk run of its own. The plane waves fade out smoothly around 450 eV in r²SCAN, 360 eV in PBEsol and 570 eV in LAK. The conductance per area, G, is averaged over the electrons' energies at 300 K, with the atoms at rest, and is summed over 918 inequivalent k-points in r²SCAN, which the program refined. With G₁ and G₂ the perfect crystals' ballistic conductances, the specific resistance is 1/G − (1/G₁ + 1/G₂)/2, a formula that takes the arriving electrons' directions to be randomised. 1 fΩ m² is 10⁻¹⁵ Ω m². Those sizes and methods are of the cell with 4.62 guests per nm². The clean boundary has the same cutoffs, in its own repeat.", "structure_found_by": "The clean boundary is flat, ordered and at 0 K. 1,850 trials on interatomic potentials, ranked by the learned potential PET-MAD, proposed its forms. r²SCAN relaxed the best in a periodic bicrystal, whose boundaries are about 12 Å apart, and this is the lowest that ended soundly, or the simplest that ties with it. It was then set between two perfect crystals at r²SCAN's lattice, which were held at the offset of that bicrystal's grains, and r²SCAN relaxed the 19 Å between them again, in a slab with about 7 Å or more of each. At 1.15 guests per nm², a learned potential proposed the guest's sites, r²SCAN relaxed 7 of them, and the lowest sound one was taken. Each denser cell starts from that site in a smaller repeat, with no new search, so it needn't be the lowest form at its coverage, and whether it would form wasn't calculated. Every cell was relaxed as a bicrystal with guests at one of its two boundaries, whose grains could part and slide, and then between perfect crystals as the clean one was. The guests are an ordered array, and not a random one. The dilute guest had no moment over 0.1 μB, so no cell has spin.", "tests": "On 15 ordered grain boundaries in 11 conductors, 25 Å of each crystal in the slab changed the resistance by at most 0.5%. Relaxing a region about 10 Å thicker around each of those boundaries changed its resistance by at most 2%. As a second code, SIESTA with TBtrans repeated 200 of our smaller ordered boundaries in PBEsol, on the same structures and by the same formula. Of those, 95 had a guest, and 183 were drawn at random. It gave no result on 2 more. Our DFT code's whole resistance differed from SIESTA's by a median 1.3%, and by at most 20%. In seven null tests, in which the guest was the host's own atom in a shaken supercell, the resistance came within 1.5% of the clean boundary's, and our margin for a real change is twice that. Without the refined run, what the guests add in the main method moved by a median 0.2% of the clean boundary's resistance, and by at most 3%, in 51 cells of 19 cases. A null test at copper's coherent twin was then 3.6% off, so without that run the margin is 7% at a boundary that reflects under a tenth.", "lab_check": "We found no usable measurement of what a known amount of an impurity adds to a boundary's resistance. On elemental metals' clean boundaries this method missed its lab check, as in earlier studies, since real polycrystals resisted up to several times as much.", "the_dilute_site": {"about": "In r²SCAN, PBEsol and RPBE, on r²SCAN's structures, scaled to each method's lattice, at a fixed length and at 0 K. A negative energy favours the boundary over the guest's lowest site in the bulk. In 20 tests, twice the area moved such an energy by about 0.04 eV on average (3 to 6% of the mean size), and by 0.2 eV at most. The lab check above isn't of these energies.", "sort": "in place of Rh", "distance_from_the_boundary's_plane_A": 0.58, "segregation_energy_eV": {"r²SCAN": -0.55, "PBEsol": -0.56, "RPBE": -0.54}}, "by_coverage": [{"guests_per_nm2": 1.15, "guests'_spacing_along_their_rows_and_between_those_A": [9.7, 9.0], "doubts": ["Some of these results are doubtful; see the notes after them."], "results": {"r²SCAN": {"specific_resistance_fOhm_m2": 0.439, "conductance_per_fOhm_m2": 1.134, "perfect_crystal's_ballistic_conductance_per_fOhm_m2": 2.26, "percent_of_channels_reflected": 49.8, "program's_estimate_of_the_k_sum's_error_in_the_conductance_percent": 0.8}, "PBEsol": {"specific_resistance_fOhm_m2": 0.441, "conductance_per_fOhm_m2": 1.128, "perfect_crystal's_ballistic_conductance_per_fOhm_m2": 2.25, "percent_of_channels_reflected": 49.8, "program's_estimate_of_the_k_sum's_error_in_the_conductance_percent": 0.8}, "LAK": {"specific_resistance_fOhm_m2": 0.434, "conductance_per_fOhm_m2": 1.144, "perfect_crystal's_ballistic_conductance_per_fOhm_m2": 2.27, "percent_of_channels_reflected": 49.7, "program's_estimate_of_the_k_sum's_error_in_the_conductance_percent": 0.9}}, "clean_boundary's_specific_resistance_fOhm_m2": {"r²SCAN": 0.404, "PBEsol": 0.407, "LAK": 0.397}, "added_resistance_fOhm_m2": {"r²SCAN": 0.035, "PBEsol": 0.034, "LAK": 0.037}, "added_as_percent_of_the_clean": {"r²SCAN": 9, "PBEsol": 8, "LAK": 9}, "agreement": "All 3 methods with a value have it raise the resistance, by 8% to 9%.", "in_r²SCAN": {"guest's_neighbours_within_1.25_times_its_shortest_bonds_A": {"Rh": [2.35, 2.45, 2.45, 2.5, 2.55, 2.55, 2.6, 2.6, 2.75, 2.75]}, "widening_over_the_clean_boundary_A": -0.05, "grains'_slide_from_the_start_A": 0.05, "largest_change_in_a_distance_under_3.5_A_from_the_start_A": 0.03, "guest's_Bader_charge_e": 0.9}, "notes_on_the_results": {"doubts": ["In r²SCAN and PBEsol and LAK this cell or the clean one lacks the second, refined self-consistent run, so their difference is less sure."]}}, {"guests_per_nm2": 2.31, "guests'_spacing_along_their_rows_and_between_those_A": [5.4, 8.1], "doubts": ["Some of these results are doubtful; see the notes after them."], "results": {"r²SCAN": {"specific_resistance_fOhm_m2": 0.476, "conductance_per_fOhm_m2": 1.087, "perfect_crystal's_ballistic_conductance_per_fOhm_m2": 2.25, "percent_of_channels_reflected": 51.8, "program's_estimate_of_the_k_sum's_error_in_the_conductance_percent": 0.8}, "PBEsol": {"specific_resistance_fOhm_m2": 0.479, "conductance_per_fOhm_m2": 1.082, "perfect_crystal's_ballistic_conductance_per_fOhm_m2": 2.25, "percent_of_channels_reflected": 51.8, "program's_estimate_of_the_k_sum's_error_in_the_conductance_percent": 0.8}, "LAK": {"specific_resistance_fOhm_m2": 0.469, "conductance_per_fOhm_m2": 1.101, "perfect_crystal's_ballistic_conductance_per_fOhm_m2": 2.28, "percent_of_channels_reflected": 51.6, "program's_estimate_of_the_k_sum's_error_in_the_conductance_percent": 0.8}}, "clean_boundary's_specific_resistance_fOhm_m2": {"r²SCAN": 0.404, "PBEsol": 0.407, "LAK": 0.397}, "added_resistance_fOhm_m2": {"r²SCAN": 0.072, "PBEsol": 0.072, "LAK": 0.072}, "added_as_percent_of_the_clean": {"r²SCAN": 18, "PBEsol": 18, "LAK": 18}, "agreement": "All 3 methods with a value have it raise the resistance, by 18%.", "in_r²SCAN": {"guest's_neighbours_within_1.25_times_its_shortest_bonds_A": {"Rh": [2.34, 2.46, 2.46, 2.47, 2.56, 2.56, 2.63, 2.63, 2.69, 2.69]}, "widening_over_the_clean_boundary_A": -0.1, "grains'_slide_from_the_start_A": 0.13, "largest_change_in_a_distance_under_3.5_A_from_the_start_A": 0.2, "guest's_Bader_charge_e": 0.93}, "notes_on_the_results": {"doubts": ["In r²SCAN and PBEsol and LAK this cell or the clean one lacks the second, refined self-consistent run, so their difference is less sure.", "In the transmission's longer slab r²SCAN leaves a force of 0.10 eV/Å on a relaxed atom."]}}, {"guests_per_nm2": 4.62, "guests'_spacing_along_their_rows_and_between_those_A": [2.7, 8.1], "doubts": ["Some of these results are doubtful; see the notes after them."], "results": {"r²SCAN": {"specific_resistance_fOhm_m2": 0.562, "conductance_per_fOhm_m2": 0.9955, "perfect_crystal's_ballistic_conductance_per_fOhm_m2": 2.26, "percent_of_channels_reflected": 55.9, "program's_estimate_of_the_k_sum's_error_in_the_conductance_percent": 0.8}, "PBEsol": {"specific_resistance_fOhm_m2": 0.565, "conductance_per_fOhm_m2": 0.9892, "perfect_crystal's_ballistic_conductance_per_fOhm_m2": 2.24, "percent_of_channels_reflected": 55.9, "program's_estimate_of_the_k_sum's_error_in_the_conductance_percent": 0.8}, "LAK": {"specific_resistance_fOhm_m2": 0.556, "conductance_per_fOhm_m2": 1.005, "perfect_crystal's_ballistic_conductance_per_fOhm_m2": 2.28, "percent_of_channels_reflected": 55.9, "program's_estimate_of_the_k_sum's_error_in_the_conductance_percent": 0.8}}, "clean_boundary's_specific_resistance_fOhm_m2": {"r²SCAN": 0.404, "PBEsol": 0.407, "LAK": 0.397}, "added_resistance_fOhm_m2": {"r²SCAN": 0.158, "PBEsol": 0.158, "LAK": 0.16}, "added_as_percent_of_the_clean": {"r²SCAN": 39, "PBEsol": 39, "LAK": 40}, "agreement": "All 3 methods with a value have it raise the resistance, by 39% to 40%.", "in_r²SCAN": {"guest's_neighbours_within_1.25_times_its_shortest_bonds_A": {"Rh": [2.33, 2.4, 2.4, 2.46, 2.46, 2.47, 2.47, 2.47], "Si": [2.69, 2.69]}, "widening_over_the_clean_boundary_A": -0.25, "grains'_slide_from_the_start_A": 0.15, "largest_change_in_a_distance_under_3.5_A_from_the_start_A": 0.19, "guest's_Bader_charge_e": 1.15}, "notes_on_the_results": {"doubts": ["In r²SCAN and PBEsol and LAK this cell or the clean one lacks the second, refined self-consistent run, so their difference is less sure."]}}], "the_boundary": {"about": "In r²SCAN, for the clean boundary in the periodic bicrystal. A bond joins atoms within 3.24 Å. An atom is disturbed if its neighbours lie, as a root mean square, over a tenth of the shortest bond from their places in either grain.", "lattice_constants_A": [3.801, 3.801, 3.801], "energy_J_m2": 1.179, "excess_volume_A3_per_A2": 0.27, "repeat's_area_A2": 21.7, "the_boundary's_plane_is": "a glide plane", "disturbed_atoms_per_nm2": 36.9, "net_bonds_missing_per_nm2": 27.7, "shortest_distances_A": {"bicrystal": {"Rh–Rh": 2.49}, "bulk": {"Rh–Rh": 2.69}}}, "structure_at_4.62_guests_per_nm2": {"guest's_place_among_the_atoms_between_counted_from_0": 14, "repeat_in_the_plane_A": [[2.6874, 0.0, 0.0], [0.0, 8.0623, 0.0]], "lower_crystal": {"fills_the_heights_below_A": 2.66, "vectors_A": [[-2.6874, 0.0, 0.0], [0.0, -8.0623, 0.0], [1.3437, 2.2395, 0.6334]], "atoms_A": [["Rh", 2.015, 6.029, 6.144]]}, "atoms_between_A": [["Rh", 0.671, 2.885, 2.967], ["Rh", 2.015, 5.129, 3.604], ["Rh", 0.671, 7.36, 4.253], ["Rh", 2.015, 1.556, 4.876], ["Rh", 0.671, 3.79, 5.5], ["Rh", 2.015, 6.012, 6.145], ["Rh", 0.671, 0.205, 6.75], ["Rh", 2.015, 2.471, 7.414], ["Rh", 0.671, 4.67, 8.059], ["Rh", 2.015, 6.942, 8.652], ["Rh", 0.671, 1.134, 9.265], ["Rh", 2.015, 3.312, 10.222], ["Rh", 0.671, 5.588, 10.502], ["Rh", 2.015, 7.926, 11.205], ["Si", 0.671, 1.798, 11.646], ["Rh", 2.014, 5.887, 12.684], ["Rh", 0.671, 3.693, 13.006], ["Rh", 2.015, 1.335, 13.654], ["Rh", 0.671, 7.248, 14.469], ["Rh", 2.014, 4.947, 15.064], ["Rh", 0.671, 2.722, 15.639], ["Rh", 2.015, 0.512, 16.33], ["Rh", 0.671, 6.312, 16.949], ["Rh", 2.015, 4.06, 17.568], ["Rh", 0.671, 1.846, 18.208], ["Rh", 2.015, 7.66, 18.85], ["Rh", 0.671, 5.41, 19.46], ["Rh", 2.015, 3.182, 20.117], ["Rh", 0.671, 0.945, 20.736], ["Rh", 2.015, 6.762, 21.37]], "upper_crystal": {"fills_the_heights_above_A": 21.692, "vectors_A": [[2.6874, 0.0, 0.0], [0.0, 8.0623, 0.0], [-1.3437, -2.2395, 0.6334]], "atoms_A": [["Rh", 0.671, 1.843, 18.208]]}}, "run_times": ["r²SCAN relaxation between two leads, in our DFT code (52 atoms): 14 s on one H200.", "r²SCAN relaxation of a bicrystal and its third vector, in our DFT code, 4 runs (76 to 152 atoms): 35 to 430 s each on 32 vCPUs (AMD EPYC, AMD EPYC 9755, Intel Xeon).", "r²SCAN relaxation between two leads, in our DFT code, 3 runs (52 to 208 atoms): 113 to 425 s each on 32 vCPUs (AMD EPYC, Intel Xeon).", "r²SCAN transmission in our DFT code, 2 runs (78 to 312 atoms): 41 to 363 s each on one H100.", "PBEsol transmission in our DFT code (312 atoms): 297 s on one H100.", "LAK transmission in our DFT code (312 atoms): 397 s on one H100.", "PBEsol transmission in our DFT code, 3 runs (78 to 156 atoms): 582 to 2,611 s each on 32 vCPUs (AMD EPYC, AMD EPYC 9755, Intel Xeon).", "LAK transmission in our DFT code, 3 runs (78 to 156 atoms): 751 to 3,315 s each on 32 vCPUs (AMD EPYC 9755, Intel Xeon).", "r²SCAN transmission in our DFT code, 2 runs (78 to 156 atoms): 1,069 to 2,801 s each on 32 vCPUs (AMD EPYC, AMD EPYC 9755).", "r²SCAN relaxation of a bicrystal and its third vector, in our DFT code, 2 runs (38 atoms): 23 to 149 s each on 16 vCPUs (AMD EPYC, AMD EPYC 9755)."]}